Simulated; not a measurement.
{"formula": "GdP5", "space_group": "P2_1/m", "property": "lattice thermal conductivity", "of": {"temperature_K": 600}, "method": {"name": "the phonons' Boltzmann equation with three-phonon, four-phonon and isotope scattering but none by spins, and wave-like tunnelling between branches, on forces from r²SCAN", "program": "The DFT code, phono3py 4.13 and FourPhonon 1.3, with our own scripts for the force constants", "known_error": "In our test of r²SCAN near 300 K on 44 crystals that are bonded in three dimensions, it lay typically 13% above single crystals' measured values and 50% above polycrystals', and one in ten was off by a factor of 2. None of those was a metal or a magnet, or held hydrogen."}, "notes": ["The conductivity is a mean over directions, for the perfect lattice as it is at 0 K, whether or not that survives to this temperature.", "The forces are those of the antiferromagnetic state that was calculated, at 0 K. Heat that the spins carry is left out, and so is their scattering of phonons. That scattering would lower the lattice's part, above all where the spins are disordered. In our test at 300 K, MnF₂, MnO and MnTe, and NiO and Fe₂O₃ with a U, came out at 0.7 to 1.4 times their measured conductivities, but Cr₂O₃ at 3.4 times.", "The strongest bonds set the cubic forces' share, which says little of a loosely held atom.", "The carriers' medians are weighted by the heat that each mode carries, and that of the free path needn't be the product of the other two. These medians follow whichever modes still carry the heat, so more scattering can raise them.", "Branches are counted from the lowest at each wavevector.", "The phonons' mesh has 847 wavevectors, and a listed mode's share of the heat is that of all its equivalent wavevectors together. The modes nearest Γ also stand for the longer waves that the mesh misses, so their shares, and those of the lowest frequencies, depend on the mesh.", "Tunnelling between branches is in the conductivity, and is left out of the shares of the heat and of the medians.", "An element's sites are numbered in the order in which the structure lists them.", "The heat capacity and the diffusivity too are the vibrations' alone.", "Wavevectors q are in the reciprocal axes of the conventional cell.", "The remaining notes are on the crystal's structure and ground state.", "r²SCAN can choose the wrong magnetic order, or give one to a crystal that really has none."], "caution": "Some of these results are doubtful; see the notes after them.", "structure": {"cell": {"a": 4.987, "b": 9.468, "c": 5.395, "beta": 102.36}, "sites": [["Gd", "2e", 0.0059, 0.25, 0.3493], ["P", "2e", 0.2844, 0.25, 0.898], ["P", "4f", 0.2897, 0.5298, 0.4025], ["P", "4f", 0.3844, 0.5914, 0.0454]], "relaxed_in": "r²SCAN", "starting_structure": "a measured one from the Crystallography Open Database"}, "values": {"conductivity_W_per_m_K": 3.4, "conductivity_by_axis_W_per_m_K": {"a": 2.6, "b": 4.2, "c": 3.6}, "principal_conductivities_W_per_m_K": [2.2, 3.7, 4.2], "isotopically_pure_conductivity_W_per_m_K": 3.4, "conductivity_in_100_nm_grains_W_per_m_K": 2.3, "conductivity_by_axis_within_one_100_nm_grain_W_per_m_K": {"a": 1.8, "b": 2.9, "c": 2.3}, "frequency_below_which_heat_is_carried_in_100_nm_grains_cm-1": {"50%": 65, "90%": 162}, "percent_of_heat_by_the_lowest_three_branches_in_100_nm_grains": 62, "lattice_thermal_diffusivity_mm2_per_s": 1.8, "isochoric_heat_capacity_MJ_per_m3_K": 1.91, "heat_carriers": {"median_free_path_nm": 35, "median_speed_km_per_s": 2.8, "median_lifetime_ps": 11, "percent_of_heat_capacity_that_carries_half_the_heat": 0.7}, "frequency_below_which_heat_is_carried_cm-1": {"50%": 51, "90%": 133}, "percent_of_heat_by_frequency_cm-1": {"0 to 40": 35, "40 to 60": 24, "60 to 80": 15, "80 to 100": 10, "100 to 120": 4, "120 to 140": 3, "140 to 160": 2, "160 to 180": 2, "180 to 200": 1, "over 200": 4}, "percent_of_heat_by_branch": {"1": 24, "2": 25, "3": 25, "4": 5, "5": 5, "6": 2, "7 to 36": 15}, "modes_that_carry_the_most_heat": [{"branch": 3, "at": "q = (0, 1/7, 0)", "equivalent_wavevectors": 2, "frequency_cm-1": 31, "speed_km_per_s": 6.0, "lifetime_ps": 59, "percent_of_heat": 4.0}, {"branch": 3, "at": "q = (0, 0, 1/11)", "equivalent_wavevectors": 2, "frequency_cm-1": 33, "speed_km_per_s": 5.7, "lifetime_ps": 37, "percent_of_heat": 2.7}, {"branch": 2, "at": "q = (0, 1/7, 1/11)", "equivalent_wavevectors": 4, "frequency_cm-1": 28, "speed_km_per_s": 3.6, "lifetime_ps": 50, "percent_of_heat": 2.4}, {"branch": 3, "at": "q = (0, 1/7, 1/11)", "equivalent_wavevectors": 4, "frequency_cm-1": 42, "speed_km_per_s": 5.4, "lifetime_ps": 20, "percent_of_heat": 2.2}, {"branch": 3, "at": "q = (1/11, 0, 0)", "equivalent_wavevectors": 2, "frequency_cm-1": 29, "speed_km_per_s": 4.8, "lifetime_ps": 30, "percent_of_heat": 1.7}, {"branch": 2, "at": "q = (1/11, 1/7, 0)", "equivalent_wavevectors": 4, "frequency_cm-1": 27, "speed_km_per_s": 3.3, "lifetime_ps": 40, "percent_of_heat": 1.6}, {"branch": 3, "at": "q = (1/11, 1/7, 0)", "equivalent_wavevectors": 4, "frequency_cm-1": 42, "speed_km_per_s": 5.3, "lifetime_ps": 15, "percent_of_heat": 1.6}, {"branch": 1, "at": "q = (1/11, 0, −1/11)", "equivalent_wavevectors": 2, "frequency_cm-1": 23, "speed_km_per_s": 3.1, "lifetime_ps": 70, "percent_of_heat": 1.5}], "heat_capacity_weighted_anharmonic_linewidth_percent_of_frequency": 2.3, "cubic_forces_at_classical_thermal_displacements_percent_of_harmonic": 23, "four_phonon_percent_of_heat_carrying_phonons_scattering": 7, "tunnelling_percent_of_conductivity": 4}, "ground_state": {"method": "r²SCAN", "program": "dft", "energy_above_hull_meV_per_atom": 0, "magnetic_order": "antiferromagnetic"}, "notes_on_the_results": {"notes": ["The force constants were fitted to the forces in 58 randomly displaced supercells, without the long-range forces of Born charges, which couldn't be calculated.", "The direction of the lowest principal value lies 17° from the normal to b and c.", "The conductivity would be 7% higher without four-phonon scattering, and unchanged in the relaxation-time approximation.", "Our own correction for the longest sound waves, which phono3py's mesh samples poorly, gives 13% of the conductivity.", "The grains' walls are taken to scatter every phonon. The conductivity in grains includes 0.14 W/(m K) of tunnelling, which was calculated again with the walls' scattering added to the modes' widths. The values by axis within one grain include tunnelling.", "Tunnelling isn't calculated again for the mean values without four-phonon scattering and with one isotope of each element, but is held at 0.13 W/(m K).", "By the fitted force constants, the lowest optical mode at Γ is 78 cm⁻¹, moving the atoms mostly along a, with 96% of its kinetic energy on Gd; and the lowest mode of the waves that double the cell, at q = (0, 1/2, 0), is 49 cm⁻¹, with 56% of its kinetic energy on Gd and 44% on P (18% on P2 and 16% on P3). A mode can be low because its atoms are heavy, so these shares needn't show which atom is held most loosely.", "A separate calculation of its harmonic spectrum, by frozen waves, found no imaginary mode at its own wavevectors.", "The remaining notes are on the crystal's structure and ground state.", "In r²SCAN, a gap as narrow as this crystal's is often half the real one, or less."]}, "run_times": {"this_property": ["Drawing of randomly displaced supercells: 2 s on 4 vCPUs (AMD EPYC).", "r²SCAN single point, 62 runs (spin-polarised): from 64 s (72 atoms, 18 k-points) to 6.8 min (120 atoms, 32 k-points) on 16 vCPUs, summing to 2.3 h.", "PBEsol single point (24 atoms, 20 k-points, spin-polarised): 12 s on 4 vCPUs (AMD EPYC).", "PBEsol single point (24 atoms, 192 k-points, spin-polarised): 17 s on 16 vCPUs (AMD EPYC).", "PBEsol relaxation, 2 runs (24 atoms, spin-polarised): 15 s (84 k-points, 3 steps) and 16 s (45 k-points, 8 steps) on 16 vCPUs (AMD EPYC).", "PBEsol single point with band energies, 3 runs (24 atoms, 192 k-points, spin-polarised): from 25 s (bands at 17 k-points) to 46 s (bands at 175 k-points) on 16 vCPUs (AMD EPYC), summing to 98 s.", "phono3py and FourPhonon, phonon Boltzmann transport with three-phonon scattering and randomly sampled four-phonon processes, after a fit of force constants to given forces (12 atoms, 847 three-phonon q-points): 7.3 min on 16 vCPUs (AMD EPYC).", "Together these used 39 vCPU-hours."]}}